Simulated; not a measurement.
{"formula": "Sr2CaWO6", "space_group": "P2_1/c", "property": "large polarons", "method": {"name": "r²SCAN, by Fröhlich's model and Feynman's solution of it, from the band masses, the Born charges and the vibrations at Γ", "program": "dft", "known_error": "In our tests on six simple semiconductors and halides, the electrons' coupling lay within 20% of the value that follows from measurements in five (listed by Devreese, arXiv:cond-mat/0004497) and was half of it in CuCl (whose measured phonon we took from memory), and holes, edges of d or f bands and compounds of Pb, Bi or Po weren't tested."}, "notes": ["Spin–orbit coupling is left out. Where an edge is made of the levels of W, other than s levels, it can change that carrier's mass severalfold, and the other values change with the mass.", "Masses are in electron masses, at the polar phonons' energy from each band edge, and α is the Fröhlich coupling. The model leaves out short-range forces, which can trap a carrier whatever its α.", "Here k is in the reciprocal vectors of the cell that is given.", "The remaining notes are on the crystal's structure and ground state.", "In a wide-gap oxide of Ti, V, Nb, Ta, Mo or W, the gap in r²SCAN is typically 0 to 15% below the measured edge of absorption, by our tests."], "values": {"electron_frohlich_coupling": 3.06, "electron_polaron_binding_meV": 216, "electron_polaron_mass_m_e": 2.3, "hole_frohlich_coupling": null, "hole_polaron_binding_meV": null, "hole_polaron_mass_m_e": null, "mean_longitudinal_polar_phonon_meV": 68}, "structure": {"cell": {"a": 5.759, "b": 5.876, "c": 10.026, "beta": 125.21}, "sites": [["Sr", "4e", 0.2391, 0.0429, 0.7484], ["Ca", "2a", 0, 0, 0], ["W", "2d", 0.5, 0, 0.5], ["O", "4e", 0.1915, 0.187, 0.4603], ["O", "4e", 0.2695, 0.7322, 0.4524], ["O", "4e", 0.3555, 0.0275, 0.2732]], "relaxed_in": "r²SCAN", "starting_structure": "a measured one from the Crystallography Open Database"}, "ground_state": {"method": "r²SCAN", "program": "dft", "energy_above_hull_meV_per_atom": 0, "magnetic_order": "none"}, "notes_on_the_results": {"notes": ["ε∞ is 3.98 and ε₀ is 19.7, and 1/ε∞ − 1/ε₀, as a mean over directions, is 0.200. The longitudinal polar modes that screen most lie between 36 and 90 meV.", "Electrons, at Γ: the conductivity mass is 1.1, and α uses ⟨√m⟩² = 1.1. Summed over the polar modes, α is 3.06, and with a mean phonon of 68 meV the length √(ħ/2mω) is 7.1 Å. The polaron is bound by 216 meV, and its mass is 2.3. Another valley at the zone-boundary point k = (0.5, 0.5, −0.5), 0.06 eV further from the gap, is left out.", "Holes, at a point near k = (0.02, 0.38, 0.22): the conductivity mass is 13, and α uses ⟨√m⟩² = 15. Summed over the polar modes, α is 11.20, and with a mean phonon of 68 meV the length √(ħ/2mω) is 2.0 Å. The polaron is bound by 1100 meV, and its mass is 3100. With the band's anisotropy, the coupling adds to the polaron's mass, to first order, as α = 12.85 would in a round band. By direction and band, the masses run from about 6.7 to 59 or more, so one mass stands for them only roughly. The polaron's binding and mass are unsure, since so strongly coupled a carrier may well trap itself and hop, which a large polaron's model doesn't describe. Many carriers would lie further from the edge than the band was followed, so the conductivity mass and the polaron's mass are rough. None of these numbers for the holes counts as a value, since in some directions their band turns back short of the energy at which its mass is fitted, so that the fitted masses jump from one direction to the next, and since in r²SCAN another valley at a point near k = (0.17, 0, 0.02), or a flat stretch of the band, lies within 0.05 eV of their edge, and the model leaves that out.", "Each band within 0.12 eV of an edge is calculated out to 0.4 Å⁻¹ from it, and interpolated smoothly between the calculated directions. The conductivity mass is from the carriers' mean squared speed in those bands, by Boltzmann's weights. Their kT is set to two fifths of the phonons' energy, so that a parabolic band's current would be carried at that energy.", "For the coupling and the range of masses, a band is taken as a parabola in each direction, which understates α and the polaron's mass where it flattens further out. Where it doesn't reach the phonons' energy, the parabola is fitted where it comes nearest to that, and is rough. In the coupling, a split-off band counts by its Boltzmann factor at 300 K, or is left out if it's over 0.04 eV away and flat in some direction. A polaron's mass is the conductivity mass times the factor that Feynman's whole solution gives for the ellipsoid that best fits its band."]}, "run_times": {"this_property": ["r²SCAN DFPT Γ-point phonons, permittivity and Born charges with their ground state (20 atoms, 36 k-points, 144-point k-mesh for the field's response in a reduced basis): 7.1 min on 16 vCPUs (AMD EPYC).", "r²SCAN single point with band energies, 4 runs (20 atoms, 36 k-points): from 7 s (bands at 30 k-points) to 36 s (bands at 392 k-points) on 16 vCPUs (AMD EPYC), summing to 65 s.", "r²SCAN single point with band energies, 3 runs (20 atoms, 36 k-points): from 11 s (bands at 5 k-points) to 16 s (bands at 20 k-points) on 4 vCPUs (AMD EPYC), summing to 42 s.", "Together these used 2.2 vCPU-hours."]}}